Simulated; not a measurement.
{"fragment": "RhH(PF3)4", "formula": "RhP4HF12", "covered_by": "H*, 12 in the cell, or 7.6 a nm²", "face": "Rh(111)", "about": "Part of a network of reactions for the thermal atomic layer deposition of Rh on itself. The slab was cut from the crystal at rev-vdW-DF2's lattice (a = 3.811 Å), and is 6.6 Å thick, with its lowest 50% of atoms held. In rev-vdW-DF2's tests of this slab with Cl, CO and an adatom, a finer k-mesh than the energies' moved an energy of adsorption by up to 0.01 eV (0.6%), a wider cell (where the site was the same) by 0.04 eV (2.1%), and more held layers by 0.06 eV (3.0%), where the percentages are of those energies' mean size. The clean slab has no moment in rev-vdW-DF2, but r²SCAN+rVV10 has a magnetic state that is 3 meV an atom lower, which isn't used.", "method": "Plane-wave PAW DFT in our DFT code. rev-vdW-DF2 made the structures and vibrations, from starts that learned potentials proposed, and r²SCAN+rVV10, optB88-vdW and RPBE are single points on those structures. optB88-vdW is close kin to rev-vdW-DF2, so their agreement shows little. RPBE has no dispersion, so it binds large fragments too weakly, to the slab and to each other. A star marks what is adsorbed. Energies are electronic, with no zero-point energy unless they say so. PET-MAD ran with D3 dispersion. The slab is Rh100, with its lowest 50 atoms held, in a cell of 1.57 nm² by 27.5 Å, with a dipole correction. Its k-mesh is 2×2 shifted for structures and 3×3 for energies, which are extrapolated from a Gaussian smearing of 0.2 eV. Each energy had a search for lower electronic states. rev-vdW-DF2's also tested for a magnet, and the other methods have spin only where it found one. In a bond or a structure the slab's atoms are marked (s) and the layer's (l), and z is from the slab's highest atom under the layer alone. Atoms count as bonded within 1.22 times the sum of their covalent radii plus 0.1 Å, and hollows of different stacking aren't told apart. Wavenumbers are with the slab held still, so by the reduced mass the stretch of a bond to one of its atoms is too low, by up to about half where that atom is much the lighter. The layer is held still too, so the stretch of a heavy atom's bond to one of its light atoms can be several times too low. The layer's copies are spectators, and whatever the equation names is added to them. Every structure has that same count, which stay whole on the slab but are arranged anew, and its energy is taken against the layer alone, as its own search arranged it, which needn't be the lowest way. What is added can squeeze the spectators into the rest of a small cell, which can cost more than on a wide face at this coverage. Only a metal atom that is added, bare or in a complex, may bond to spectators, and not if one of its ligands is their like. Any other bond to one counts as another species, and so as another step. Whether such a layer would form, or last at a process's temperature, isn't tested here.", "the_layer_alone_in_rev-vdW-DF2": {"copies_by_their_bonds": {"H to 3 Rh": 12}}, "known_errors": ["Against 9 binding energies of H, O and small molecules on Ru, Rh and Ir, derived from measurements, the mean absolute error was 0.33 eV (29% of the mean size) in rev-vdW-DF2, 0.49 (43%) in r²SCAN+rVV10, 0.33 (29%) in optB88-vdW and 0.29 (25%) in RPBE. In rev-vdW-DF2, all of them were too strong. RPBE's error is mostly that of NH₃ and two alkanes, which it binds too weakly or not at all. In rev-vdW-DF2, 7 differences between them of over 0.2 eV (0.61 on average) were 25% off, and 100% had the right sign. So rev-vdW-DF2 missed our pass mark (0.2 eV and 25%, with differences under 50% off and 85% right in sign). Trends between faces are barely tested. No measured case had a halogen, a precursor or a large ligand, or was on Mo or a compound.", "In all 26 whole reactions that were checked against tabulated enthalpies (of metal halides, carbonyls and RuO₄), all four methods put the way from the gaseous precursor to the film too far uphill, by a mean 1.6 to 1.9 eV a molecule (47% to 57% of the mean size). Their spread doesn't show this error, and how it's shared among the steps is unknown.", "That check is of clean faces. Among spectators only two values were checked, water's binding among O on Ru and CO's barrier to burning among O on Rh (with 0.44 of a layer, against the measured 0.5), and the mean absolute error was 0.18 eV (20% of the mean size) in rev-vdW-DF2, 0.33 (37%) in r²SCAN+rVV10, 0.18 (21%) in optB88-vdW and 0.27 (30%) in RPBE. These are too few for a pass.", "A lower arrangement may exist. A fragment that is no step's reactant has seldom had such a start.", "Of 161 random states and tops on covered faces, a search twice as long from another seed found one lower by over 0.1 eV for 29 (18%), by 1.12 eV at most, and only a higher one for 25. It found one for 1 of the 2 that had none.", "In 14 random cases with no spin in the narrower cells, VASP's r²SCAN+rVV10 gave the saddles' heights over their two ends within 0.008 eV of this program's on average (1.0% of their mean size), and 0.04 eV at worst."], "search": "The learned potential PET-MAD relaxed 56 starts, and then 88 changes to the lowest. The starts brought the free molecule down onto the layer or into a hole in it, or took its poses from the clean face, so a lower form may lie behind a barrier. Some were set aside, as it broke up (3 starts). Another learned potential relaxed the lowest again. DFT relaxed 5 of the proposed structures.", "reaction": "RhH(PF3)4(g) → RhH(PF3)4*", "its_energy_eV": {"covered": {"rev-vdW-DF2": -1.49, "r²SCAN+rVV10": -2.52, "optB88-vdW": -1.55, "RPBE": 1.19, "range": "3.71 eV, 220% of their mean size (1.03 eV without RPBE)", "signs": "differ, but only by RPBE's"}}, "entrance": "PET-MAD pressed the molecule through the layer onto the slab and lifted it off in several ways, and DFT relaxed only the highest point of the lowest one or two, with the height of its centre held and springs that keep its bonds from stretching far, which can raise it. A point whose layer then moved by over 0.8 Å is passed over, so the easiest way in may be lower. It lay 3.5 Å from the slab, and at -0.27 eV against the free molecule in rev-vdW-DF2. So no clear barrier over the gas was seen, but the potential may hide one further in.", "in_rev-vdW-DF2": {"bonded": "Rh to 3 Rh; P to 1 Rh (×3); H to 3 Rh", "bonded_on_the_clean_face": "Rh to 3 Rh; P to 1 Rh (×3); H to 3 Rh", "bonds_to_the_slab_Å": {"Rh1–Rh(s)": [2.88, 2.88, 2.88], "P7–Rh(s)": [2.25], "P11–Rh(s)": [2.27], "P15–Rh(s)": [2.26], "H18–Rh(s)": [1.78, 1.79, 1.79]}, "own_bonds_Å": {"Rh1–P3": 2.21, "F2–P3": 1.57, "P3–F4": 1.57, "P3–F5": 1.57, "Rh1–P7": 2.49, "F6–P7": 1.64, "P7–F8": 1.6, "P7–F9": 1.59, "Rh1–P11": 2.43, "F10–P11": 1.65, "P11–F12": 1.6, "P11–F13": 1.59, "Rh1–P15": 2.41, "F14–P15": 1.59, "P15–F16": 1.59, "P15–F17": 1.67, "Rh1–H18": 1.81}, "bader_charge_e": -0.4, "bader_charges_e": {"Rh1": -0.03, "F2": -0.78, "P3": 2.46, "F4": -0.78, "F5": -0.78, "F6": -0.8, "P7": 2.29, "F8": -0.79, "F9": -0.79, "F10": -0.79, "P11": 2.27, "F12": -0.79, "F13": -0.79, "F14": -0.79, "P15": 2.25, "F16": -0.79, "F17": -0.78}, "work_function_eV": {"the_layer_alone": 5.48, "with_it": 5.86}, "wavenumbers_cm-1": "21 26 36 40 42 55 82 85 90 96 98 105 114 133 145 151 159 163 167 173 182 197 201 206 224 226 249 297 302 309 359 360 395 396 400 486 489 490 503 571 616 640 745 749 762 795 804 808 844 852 853 1119 1177 1226", "to_the_nearest_spectators_Å": ["F10–H(l) 2.90", "F6–H(l) 3.05", "F14–H(l) 3.24"]}, "notes": ["RhH(PF3)4* is bound differently on the clean face (Rh to 3 Rh; P to 1 Rh (×3); H to 3 Rh), so the two faces' values are of unlike states."], "run_times": ["a search for a fragment's layers with the learned potential PET-MAD (137 atoms): 1,607 s on 16 vCPUs (AMD EPYC).", "anneals by molecular dynamics, and relaxations with a learned potential, and not DFT (112 atoms): 58 s on one shared H100.", "relaxations with a learned potential, and not DFT, 2 runs (112 to 130 atoms): 1 s each on one shared H100.", "rev-vdW-DF2 relaxation of a slab in our DFT code, 9 runs (112 to 130 atoms): 64 to 581 s each on 16 vCPUs (AMD EPYC, Intel Xeon).", "rev-vdW-DF2 single point on a slab in our DFT code, with a search for lower electronic states, 5 runs (112 to 130 atoms): 44 to 2,405 s each on 16 vCPUs (AMD EPYC, Intel Xeon).", "a search for a fragment's poses with the learned potential PET-MAD (118 atoms): 1,886 s on 16 vCPUs (AMD EPYC).", "a search for a fragment's poses among spectators with the learned potential PET-MAD (130 atoms): 1,847 s on 16 vCPUs (Intel Xeon).", "r²SCAN+rVV10 single point on a slab in our DFT code, with a search for lower electronic states, 3 runs (112 to 130 atoms): 355 to 761 s each on 16 vCPUs (AMD EPYC, Intel Xeon).", "optB88-vdW single point on a slab in our DFT code, with a search for lower electronic states, 3 runs (112 to 130 atoms): 88 to 573 s each on 16 vCPUs (AMD EPYC, Intel Xeon).", "RPBE single point on a slab in our DFT code, with a search for lower electronic states, 3 runs (112 to 130 atoms): 94 to 399 s each on 16 vCPUs (AMD EPYC, Intel Xeon).", "rev-vdW-DF2 force constants of an adsorbate by finite differences in our DFT code, 3 runs (130 atoms): 1,409 to 4,932 s each on 16 vCPUs (AMD EPYC, Intel Xeon).", "rev-vdW-DF2 relaxation with a molecule's height held in our DFT code, with the learned potential PET-MAD choosing the steps, 2 runs (130 atoms): 315 to 1,339 s each on 16 vCPUs (AMD EPYC, Intel Xeon)."]}